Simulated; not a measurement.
{"formula": "ErSeI", "space_group": "Pmmn", "property": "effective masses", "method": {"name": "r²SCAN+rVV10 without spin–orbit coupling or phonons, as the bare bands' conductivity masses, averaged over each edge's carriers at 300 K", "program": "Our DFT code and BoltzTraP2 26.3.1", "known_error": "We have no test with 4f electrons in the core, and in our tests against HSE06 with spin–orbit coupling, r²SCAN's mean masses were 8% off for the electrons of 12 semiconductors and 13% off for the holes of nine, which were mostly too light."}, "notes": ["The layers lie in the ab plane.", "A carrier's mass is the harmonic mean over directions.", "The distance to the next band is the least at one k-point, among the states within 0.1 eV of the edge.", "Spin–orbit coupling on its heavy atoms can change the masses markedly.", "Real 4f levels, which are left out, can lie within the gap, and then take the place of a band edge.", "The remaining notes are on the crystal's structure and ground state.", "Er is calculated as trivalent, with its 4f electrons held in the core, so their moment and levels are left out. Its PAW file is pslibrary's, regenerated with an added f projector that was set by agreement with VASP.", "The gap in r²SCAN+rVV10 is usually too narrow, but the 4f levels that are left out, above all Pr's and Tb's, can really lie inside a wide gap, and make the real one narrower still.", "With spin–orbit coupling a gap in r²SCAN+rVV10 is usually too narrow, so it needn't be nearer the real one than the gap without.", "The ground state's values with spin–orbit coupling are our DFT code's without it, plus the changes that VASP finds in r²SCAN, since our DFT code can't add it with our PAW files that hold 4f electrons in the core."], "caution": "The crystal's structure or ground state is in some doubt; see the notes after the results.", "structure": {"origin_choice": 2, "cell": {"a": 4.162, "b": 5.569, "c": 8.831}, "sites": [["Er", "2a", 0.25, 0.25, 0.1246], ["Se", "2b", 0.25, 0.75, 0.0919], ["I", "2b", 0.25, 0.75, 0.6314]], "relaxed_in": "r²SCAN+rVV10", "starting_structure": "a calculated one from the Materials Project"}, "values": {"electron_mass_mₑ": 0.74, "electron_masses_by_direction_mₑ": {"along a": 0.4, "along c": 1.2, "along b": 1.4}, "electron_mass_within_layers_mₑ": 0.62, "electron_density_of_states_mass_mₑ": 0.98, "effective_density_of_conduction_states_at_300_K_per_cm3": 2.4e+19, "conduction_bottom_at": "Γ", "distance_to_the_next_conduction_band_eV": 0.0, "hole_mass_mₑ": 0.78, "hole_masses_by_direction_mₑ": {"along a": 0.69, "along b": 0.74, "along c": 0.98}, "hole_mass_within_layers_mₑ": 0.71, "hole_density_of_states_mass_mₑ": 1.6, "effective_density_of_valence_states_at_300_K_per_cm3": 5.2e+19, "valence_top_at": "Γ", "distance_to_the_next_valence_band_eV": 0.0}, "ground_state": {"method": "r²SCAN+rVV10", "program": "our DFT code", "energy_above_hull_meV_per_atom": 0, "magnetic_order_without_4f_moments": "none"}, "notes_on_the_results": {"notes": ["The remaining notes are on the crystal's structure and ground state.", "The ground state's band edges weren't searched for again with spin–orbit coupling, so its gap with that may be too wide."]}, "run_times": {"this_property": ["Our DFT code, r²SCAN+rVV10 single point with band energies (6 atoms, 48 k-points, bands at 60 k-points): 14 s on 4 vCPUs (AMD EPYC).", "Our DFT code, r²SCAN+rVV10 single point with band energies, 5 runs (6 atoms, 48 k-points): from 7 s (bands at 255 k-points) to 13 s (bands at 233 k-points) on 16 vCPUs (AMD EPYC), summing to 45 s.", "BoltzTraP2, band interpolation and Boltzmann transport (6 atoms, 5 bands, 784 irreducible k-points): 24 s on 4 vCPUs (AMD EPYC).", "Together these used 15 vCPU-minutes."]}}